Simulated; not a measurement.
{"formula": "Mg2Pt", "space_group": "I4/mcm", "property": "phonon-limited electrical resistivity", "method": {"name": "Harmonic phonons and their coupling to the electrons by linear response in r²SCAN, without spin–orbit coupling, and then the Boltzmann equation, whose result our own script scales to the converged plasma energy", "program": "dft", "known_error": "In our tests it gave 0.35 to 1.6 times the measured resistivities of 37 compounds, and typically 0.85 times."}, "notes": ["The mesh of phonons stands for a supercell 11 Å wide. The electrons' smearing of 0.4 eV, with which the phonons were calculated, can hide a weak charge-density wave. For the sums over the Fermi surface, the phonons and their coupling were interpolated onto a much denser mesh.", "The resistivity that is given without an axis is the inverse of the conductivity's mean over directions, the mean free path is a mean too, and the plasma energy a root mean square.", "Spin–orbit coupling is left out, which may matter with Pt.", "In our tests on 20 superconductors, λ in r²SCAN was typically 1.5 times the value inferred from experiment."], "caution": "Some of these results are doubtful; see the notes after them.", "values": {"resistivity_300K_microohm_cm": 11, "resistivity_by_axis_300K_microohm_cm": {"a": 9.1, "c": 16}, "resistivity_rise_300K_percent_per_K": 0.37, "resistivity_77K_microohm_cm": 1.6, "resistivity_of_8nm_wire_along_best_of_three_axes_300K_microohm_cm": 37, "current_weighted_mean_free_path_300K_nm": 22, "drude_lifetime_300K_fs": 23, "electronic_thermal_conductivity_by_wiedemann_franz_300K_W_per_m_K": 69, "plasma_energy_eV": 4.4, "plasma_energy_by_axis_eV": {"a": 4.8, "c": 3.6}, "root_mean_square_fermi_speed_1e6_m_per_s": 0.73, "states_of_both_spins_at_fermi_level_per_eV_per_atom": 0.27, "electron_phonon_coupling_lambda": 0.2, "transport_electron_phonon_coupling": 0.19, "phonon_energy_below_which_half_of_the_transport_coupling_lies_meV": 18, "phonon_energy_below_which_half_of_the_resistivity_at_77K_lies_meV": 12}, "structure": {"cell": {"a": 6.314, "c": 5.643}, "sites": [["Mg", "8h", 0.1829, 0.6829, 0], ["Pt", "4a", 0, 0, 0.25]], "relaxed_in": "r²SCAN", "starting_structure": "a calculated one from the Materials Project"}, "ground_state": {"method": "r²SCAN", "program": "dft", "energy_above_hull_meV_per_atom": 0, "magnetic_order": "none"}, "notes_on_the_results": {"notes": ["In μΩ cm, the resistivity is 1207 times the transport coupling, λ_tr, over the square of the plasma energy in eV, times 0.95 for how fully 300 K excites the phonons, and times 0.96 for the rest: the current favours the states that scatter least, and the bands change within kT of the Fermi level. The rise with temperature and the value at 77 K are by Ziman's formula, which at 77 K lay 10 to 80% above the full Boltzmann equation in our tests.", "The wire is a square one along a, the best of three directions at right angles, whose walls scatter every electron diffusely. Wires in other directions may differ: in our two tests on cubic metals, they gave up to 7% more in NiAl, and about twice as much in ReO₃.", "The mean free path isn't scaled to the converged plasma energy, and its convergence with the mesh for the Fermi surface wasn't checked. With an eighth of the points on the mesh for the Fermi surface, the resistivity comes out 3% lower, and changes by up to 4% along single directions, and the wire's differs by 2%. The full mesh's density of states is within 3% of the converged one. The phonons' own mesh wasn't refined. At q = (0.5, 0, 0.5) in the reciprocal axes of the cell that is given, where a distortion would double the primitive cell, the phonons are merely interpolated, so an instability there could be missed."]}, "run_times": {"this_property": ["r²SCAN single point, 2 runs (6 atoms): 3 s (72 k-points) and 7 s (768 k-points) on 4 vCPUs.", "r²SCAN relaxation (6 atoms, 7×7×7 k-mesh, 5 steps): 5 s on 4 vCPUs (Intel Xeon 6975P-C).", "r²SCAN DFPT electron–phonon coupling with its ground state, Boltzmann resistivity and Eliashberg equations (6 atoms, 432 k-points, 16-point q-mesh, 8,192-point fine k- and q-mesh): 32 min on 60 vCPUs (Intel Xeon).", "Together these used 32 vCPU-hours."]}}